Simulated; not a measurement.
{"formula": "Ag2ZnGeS4", "space_group": "I-4", "property": "surface energy and band edges", "of": {"face": "(1 0 3)", "terminations": ["half a plane of S, with Ge at 0.47 Å beneath it as cut", "half a plane of S, with Ag at 0.27 Å beneath it as cut"]}, "method": {"name": "r²SCAN on a slab", "program": "dft"}, "notes": ["The cut leaves half of one plane on each side, and a face that ends in a whole plane can have very different values.", "The cut breaks 5.2 Ag–S (2.54 to 2.57 Å), 2.6 Ge–S (2.23 Å) and 2.6 Zn–S (2.33 Å) bonds per nm², for the two new faces together.", "The slab's two sides differ, so its energy and stress are their means, and any pair of numbers is in the order of the terminations.", "The slab is bare and stoichiometric. A learned potential (PET-OMat) chose its cut.", "The remaining notes are on the crystal's structure and ground state.", "r²SCAN puts Cu's and Ag's filled d levels too high, so such a compound's gap is typically 0.6 to 1.1 eV too narrow, and can close."], "caution": "Some of these results are doubtful; see the notes after them.", "structure": {"cell": {"a": 5.743, "c": 10.414}, "sites": [["Ag", "2a", 0, 0, 0], ["Ag", "2c", 0, 0.5, 0.25], ["Zn", "2b", 0, 0, 0.5], ["Ge", "2d", 0, 0.5, 0.75], ["S", "8g", 0.2101, 0.2598, 0.6275]], "relaxed_in": "r²SCAN", "starting_structure": "a calculated one from the Materials Project", "slab": {"atoms": 96, "thickness_A": 17.8, "surface_cell": {"a": 10.47, "b": 11.49, "gamma": 74.1}}}, "values": {"mean_surface_energy_J_per_m2": null, "ionisation_energy_eV": null, "electron_affinity_eV": null}, "ground_state": {"method": "r²SCAN", "program": "dft", "energy_above_hull_meV_per_atom": 0, "magnetic_order": "none"}, "notes_on_the_results": {"notes": ["As cut, the slab has an electric field inside, from a polar cut or from charge that passes between its sides, and it wasn't relaxed. Another termination of this face needn't have one. Such a field tilts a slab's levels, and makes its energy depend on its thickness. So its figures are unreliable, and none is given as a value."], "on_the_method": {"known_error": "None applies, since it gives no value."}}, "run_times": {"this_property": ["The learned potential PET-OMat, first guess at the structure, which DFT may not use (8 atoms): 10 s on 4 vCPUs (AMD EPYC).", "The learned potential PET-OMat, screening and relaxations of candidate slabs, 5 runs (at most 128 atoms): from 43 s (1 face) to 7.5 min (14 faces) on 16 vCPUs, summing to 13 min.", "r²SCAN single point, 27 runs: from 16 s (48 atoms, 4 k-points, cell with vacuum) to 8.3 min (96 atoms, 35 k-points, cell with vacuum) on 16 vCPUs, summing to 42 min.", "r²SCAN single point, 10 runs: from 9 s (8 atoms, 96 k-points) to 28 s (32 atoms, 4 k-points, cell with vacuum) on 4 vCPUs (AMD EPYC), summing to 2.3 min.", "r²SCAN relaxation in a fixed cell, 4 runs (cell with vacuum): from 34 s (32 atoms, 6 k-points, 7 steps) to 92 s (80 atoms, 4 k-points, 7 steps) on 16 vCPUs (AMD EPYC), summing to 3.4 min.", "r²SCAN single point with band energies, 2 runs (cell with vacuum): 96 s (48 atoms, 12 k-points, bands at 20 k-points) and 1.9 min (80 atoms, 6 k-points, bands at 14 k-points) on 16 vCPUs (AMD EPYC).", "r²SCAN single point with band energies, 2 runs (8 atoms, bands at 1 k-point): 6 s (4×4×4 k-mesh) and 8 s (5×5×5 k-mesh) on 4 vCPUs (AMD EPYC).", "HSE06 single point with band energies (8 atoms, 5×5×5 k-mesh, bands at 2 k-points): 30 s on 16 vCPUs (AMD EPYC).", "HSE06 single point, 2 runs (4 k-points, cell with vacuum): 7.1 min (32 atoms) and 60 min (48 atoms) on 16 vCPUs.", "Together these used 35 vCPU-hours.", "These runs were for 9 cuts of its faces together."]}}